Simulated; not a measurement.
{"formula": "FeCoIr6", "space_group": "P4/mmm", "property": "relaxed structure and formation energy", "method": {"name": "r²SCAN", "program": "dft", "known_error": "On magnetic metals in our tests, it missed measured formation enthalpies by 0.08 eV per atom and volumes by 2% on average. Its competing phases and elements may have used any of our builds. Put on one zero, their energies agreed within 0.13 meV per atom in nine of ten, but about one magnetic run in fifty ended in another state."}, "notes": ["A learned potential took the relaxation's first steps, and DFT finished it. No distortion of lower symmetry was looked for, except any that an order of spins or orbitals brings, so the crystal may be unstable against one.", "The values with spin–orbit coupling rest on a further run, with no atom moved and the spins started along c. All the others leave it out.", "The hull is built from a list of measured and predicted phases of these elements, in the same method. Most of those were relaxed by a learned potential and then loosely by DFT, which in a few left the potential's cell as it was.", "In our tests the cohesive energies of 22 transition metals missed by 0.4 eV per atom on average, and a compound carries its elements' errors in proportion.", "The states at the Fermi level are averaged over about 0.1 eV.", "A label such as Ir1 counts that element's sites, in the structure's order.", "The formation energy is relative to ferromagnetic bcc Fe, ferromagnetic fcc Co (lower in r²SCAN than its usual form) and fcc Ir.", "Our list of phases has no other structure of this formula, so none was compared.", "r²SCAN puts the magnetic metals Cr, Fe and Co too low in energy beside many of their compounds, so one that has been made can seem unstable, most of all where that element is among its competing phases. In our tests, the formation energies of CoSb, Co₂P, Zr₂Co, HfCo₂, FeGe, FeSi and Cr₃Si lay about 0.1 to 0.2 eV per atom above measured ones, but those of Pt's alloys with Cr or Fe (CrPt₃, FePt, FePt₃ and Fe₃Pt) lay about as far below.", "r²SCAN can give a metal moments that are too large, or that the real one lacks, and can choose the wrong order."], "structure": {"cell": {"a": 3.805, "c": 7.556}, "sites": [["Fe", "1a", 0, 0, 0], ["Co", "1b", 0, 0, 0.5], ["Ir", "1c", 0.5, 0.5, 0], ["Ir", "1d", 0.5, 0.5, 0.5], ["Ir", "4i", 0, 0.5, 0.2512]], "relaxed_in": "r²SCAN", "before_relaxation": {"source": "a calculated one from the Alexandria database", "space_group": "P4/mmm", "cell": {"a": 3.809, "c": 7.621}, "sites": [["Fe", "1a", 0, 0, 0], ["Co", "1b", 0, 0, 0.5], ["Ir", "1c", 0.5, 0.5, 0], ["Ir", "1d", 0.5, 0.5, 0.5], ["Ir", "4i", 0, 0.5, 0.25]]}}, "values": {"formation_energy_eV_per_atom": -0.026, "energy_above_hull_meV_per_atom": 43, "cohesive_energy_eV_per_atom": 6.54, "band_gap_eV": 0.0, "states_at_fermi_level_per_eV_per_atom": 0.78, "unenhanced_sommerfeld_coefficient_mJ_per_K2_per_mol_of_atoms": 1.83, "density_g_per_cm3": 19.25, "volume_Å3_per_atom": 13.67, "magnetic_order": "antiferromagnetic", "kind_of_order_is_decided_in_this_method": true, "net_moment_μB_per_formula_unit": 0.0, "formation_energy_with_spin_orbit_eV_per_atom": -0.032, "band_gap_with_spin_orbit_eV": 0.0, "states_at_fermi_level_with_spin_orbit_per_eV_per_atom": 0.82, "dimensions_of_bonding": 3, "is_polar": false, "nearest_neighbours_Å": {"Co–Ir": 2.67, "Ir–Ir": 2.67, "Fe–Ir": 2.69}, "neighbours": {"Fe": "12 Ir at 2.69 Å [cuboctahedron]", "Co": "12 Ir (8 at 2.67 and 4 at 2.69 Å) [cuboctahedron]", "Ir1": "8 Ir at 2.69 Å and 4 Fe at 2.69 Å [cuboctahedron]", "Ir2": "8 Ir at 2.67 Å and 4 Co at 2.69 Å [cuboctahedron]", "Ir3": "2 Co at 2.67 Å, 8 Ir (2 at 2.67 and 6 at 2.69 Å) and 2 Fe at 2.69 Å [cuboctahedron]"}, "shortest_distances_of_other_pairs_Å": {"Fe–Co": 3.78, "Fe–Fe": 3.8, "Co–Co": 3.8}, "lowest_mixture_of_other_formulas": [{"formula": "FeIr7", "space_group": "Fm-3m", "share_of_atoms": 0.857, "formation_energy_eV_per_atom": -0.071, "structure_is_from": "Alexandria"}, {"formula": "Co", "share_of_atoms": 0.101}, {"formula": "Fe3Co4", "space_group": "I4/mmm", "share_of_atoms": 0.042, "formation_energy_eV_per_atom": -0.189, "structure_is_from": "Alexandria"}], "energy_above_that_mixture_meV_per_atom": 43}, "run_times": {"relaxation_and_ground_state": ["The learned potential PET-OMat, first guess at the structure, which DFT may not use (8 atoms): 9 s on 4 vCPUs (AMD EPYC).", "r²SCAN single point, 10 runs: from 11 s (8 atoms, 384 k-points, light settings) to 38 s (8 atoms, 810 k-points, spin-polarised) on 4 vCPUs (AMD EPYC), summing to 3.8 min.", "r²SCAN single point, 7 runs (spin-polarised): from 13 s (16 atoms, 192 k-points, light settings) to 28 s (32 atoms, 128 k-points, light settings) on 16 vCPUs (AMD EPYC), summing to 2.2 min.", "r²SCAN relaxation, 3 runs (spin-polarised): from 10 s (8 atoms, 384 k-points, 5 steps) to 19 s (16 atoms, 245 k-points, 5 steps) on 16 vCPUs (AMD EPYC), summing to 45 s.", "r²SCAN single point with band energies (16 atoms, 392 k-points, bands at 100 k-points, spin-polarised): 32 s on 16 vCPUs (AMD EPYC).", "r²SCAN single point with density of states (16 atoms, 108 k-points, 864-point k-mesh for the density of states, spin-polarised): 22 s on 16 vCPUs (AMD EPYC).", "r²SCAN+SOC single point with density of states (16 atoms, 108 k-points, 864-point k-mesh for the density of states): 86 s on 16 vCPUs (AMD EPYC).", "Together these used 1.7 vCPU-hours."]}}